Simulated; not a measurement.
{"property": "hyperfine couplings of a paramagnetic defect, as ESR and ENDOR would see them", "host": "hafnon, HfSiO₄", "formula": "HfSiO4", "defect": "vanadium (V, which isn't a vacancy) on a site of Hf", "symbol": "V_Hf", "charge": -1, "spin_S": "1", "method": "Every coupling is calculated by DFT, and not measured, in the plane-wave PAW program VASP 6.6.1 (a patched build), with the tensors as in Szász, Hornos, Marsman and Gali (Phys. Rev. B 88, 075202). Each is under its method's name: the screened hybrid HSE06; DD-PBE0, an unscreened hybrid with a share of 1/ε∞ = 0.269 of exact exchange (with ε∞ from r²SCAN in our DFT code); the meta-GGA r²SCAN; or the GGA PBEsol. With less exact exchange a trapped carrier tends to spread further. The cell has 180 sites, on r²SCAN's lattice from our DFT code, with the Γ point alone, a cutoff of 400 eV and the PAW files Hf_sv, O, Si_GW and V_pv. The starting structure and the spin came from an earlier search over sites, shapes and spins, in r²SCAN and HSE06 in our DFT code. HSE06 relaxed it at that spin, aiming at forces under 0.05 eV/Å. Each method was then made self-consistent at that one structure and spin, from HSE06's orbitals. The contact term includes VASP's perturbative term for the core's polarisation at O and V, which VASP finds with a GGA's potential in every method. It leaves out the frozen core's polarisation at Hf and Si. No quadrupole coupling is given for Hf, as the field gradient there depends too much on the PAW file or on spin–orbit coupling. No zero-field splitting is given, since this method can't give one for spins on heavier atoms or on separate anions. The calculation is scalar-relativistic, with no spin–orbit coupling, and so has no g shift and no orbital term. It has no vibrations either. Nuclear spins, moments and abundances are from EasySpin's table, after Stone (IAEA INDC(NDS)-0658 and 0650). For V the quadrupole moment is from Stone's later table (INDC(NDS)-0833).", "lab_check": "For transition-metal guests' own nuclei, the method missed its check against 28 measured couplings: HSE06's median error in a coupling's size was 39%, with 8 within 30%. DD-PBE0's was 39%, r²SCAN's 51% and PBEsol's 48%. Even the 16 d³ and d⁵ ions of V to Fe, which have little orbital moment, were all too small in size in HSE06, by 30 to 57%. The 5 d⁷ and d⁸ ions of Co, Ni and Cu, whose orbital term is left out, were all too large, by 15 to 216%. For nuclei other than transition-metal guests' own, the method passed its check against 73 measured couplings of 45 centres: HSE06's median error in a coupling's size was 7%, with 65 within 30%. DD-PBE0's was 7%, r²SCAN's 10% and PBEsol's 19%. HSE06's median error in 16 measured quadrupole couplings' sizes was 8%, and 58 of 71 centres had the point group of their source's model. Signs weren't checked, and many of the measured values were read from abstracts or from others' tables. Another 8 measured centres have no finished calculation.", "known_error": "In tests in HSE06 on a few centres, the largest coupling of the atom with the most spin changed by up to 7% in a cell twice as large (5 centres, in SiC, AlN, Si₃N₄ and HfO₂), by up to 3% with a higher cutoff and finer grids (9 centres), and by under 1% when relaxed further (10). In the first two of those tests, weaker couplings changed by up to 11% and 6%. All of those were at the Γ point. For five more centres in smaller cells of InGaZnO₄, In₂O₃ and ZnO, three of them at a mean-value point, the higher cutoff and finer grids changed none by over 4%. In narrower gaps the spin reaches further, and the errors are larger: for Se⁺ in Si, in PBEsol, 512 sites on a mesh changed the nearest Si's coupling by about 20%, and a weaker one by over a factor of two. Each PAW file was tested on a few small radicals or free ions, against all-electron X2C in PySCF in the same functional, with the coupling's operator by our own code. Each isotope below has VASP's error in a for the worst test with s-like spin, and for the worst with pure p or d spin, whose a comes from polarisation alone, where there was such a test. Those errors are percentages of the all-electron HSE06 value, and a positive one lies on the side away from zero. With p or d spin, much of r²SCAN's and PBEsol's difference from HSE06 in a is this error in the core's treatment, so b and the atoms' spins compare the functionals more fairly. The field gradients weren't tested in that way. Quadrupole couplings of B, Zn, Ga, Ge and In may be somewhat off. Searching 47 defects again, with three times the random moves, found a state that was over 0.1 eV lower at 5 of their 154 stable charges (3%), all in oxides.", "definitions": "Couplings are for H = S·A·I, with the state's whole spin S, and include the sign of the isotope's magnetic moment. The isotropic part a is the contact term. The axial part b is half of the dipolar principal value of largest size, so an axial tensor has a + 2b along its axis and a − b across it. At g = 2, 28.0 MHz splits a line by 1 mT. Vzz is the electric field gradient's principal value of largest size, and η is |Vxx − Vyy|/|Vzz|. In the methods other than HSE06, b and Vzz are from the principal values whose axes lie nearest to HSE06's. An atom's spin is the net spin, in electrons, of all the space that is nearer to it than to any other atom, so a vacancy's is shared among its neighbours. The parts by angular momentum are those within its PAW sphere, which misses much of a diffuse orbital and can take in some of a neighbour's. Places are in Å from the defect's middle. They and the axes are in the Cartesian frame of the primitive cell below. A small v is a vacancy.", "notes": ["Spin lies in the d shell of V. Except in high-spin d⁵ and octahedral d³, the missing orbital term can change its couplings by up to a factor of three, or even their sign."], "structure_in_HSE06": {"in_words": "One V lies on an 8-fold site of Hf, with 7 O at 2.01 to 2.28 Å.", "atoms_as_element_x_y_z_spin": ["V 0.00 0.00 0.00 1.90", "O 0.00 2.00 -0.26 0.03", "O 2.03 -0.11 0.53 0.01", "O -2.03 -0.11 0.53 0.01", "O 1.21 -0.08 -1.78 0.00", "O -1.21 -0.08 -1.78 0.00", "O 0.00 -2.15 -0.21 0.02", "O 0.00 1.06 2.02 -0.01", "O 0.00 -1.46 2.27 0.02", "Si 0.00 -0.09 -2.85 0.00"]}, "spin_on_all_atoms_by_element": {"HSE06": {"Hf": 0.01, "O": 0.09, "Si": 0.01, "V": 1.9}, "DD-PBE0": {"Hf": 0.01, "O": 0.09, "Si": 0.01, "V": 1.9}, "r²SCAN": {"Hf": 0.01, "O": 0.09, "Si": 0.01, "V": 1.89}, "PBEsol": {"Hf": 0.01, "O": 0.11, "Si": 0.01, "V": 1.86}}, "isotopes": {"⁵¹V": {"I": "7/2", "γ/2π_MHz/T": 11.213, "Q_barn": -0.052, "natural_abundance_percent": 99.75, "tests_on_radicals": {"with pure d spin": {"all_electron_a_in_HSE06_MHz": -278, "VASP's_error_percent": {"HSE06": 1, "PBEsol": 5}}}}, "¹⁷O": {"I": "5/2", "γ/2π_MHz/T": -5.774, "Q_barn": -0.0256, "natural_abundance_percent": 0.038, "tests_on_radicals": {"with s-like spin": {"all_electron_a_in_HSE06_MHz": -275, "VASP's_error_percent": {"HSE06": 3, "r²SCAN": 15, "PBEsol": 6}}, "with pure p spin": {"all_electron_a_in_HSE06_MHz": -58.8, "VASP's_error_percent": {"HSE06": 5, "r²SCAN": 69, "PBEsol": 19}}, "VASP's_error_in_b_in_HSE06_percent": 2}}, "¹⁷⁷Hf": {"I": "7/2", "γ/2π_MHz/T": 1.728, "Q_barn": 3.37, "natural_abundance_percent": 18.6, "tests_on_radicals": {"with pure d spin": "none", "with s-like spin": {"all_electron_a_in_HSE06_MHz": 511, "VASP's_error_percent": {"HSE06": 10, "r²SCAN": 10, "PBEsol": 12}}, "VASP's_error_in_b_in_HSE06_percent": -7}}, "²⁹Si": {"I": "1/2", "γ/2π_MHz/T": -8.465, "natural_abundance_percent": 4.6832, "tests_on_radicals": {"with s-like spin": {"all_electron_a_in_HSE06_MHz": -416, "VASP's_error_percent": {"HSE06": 1, "r²SCAN": -5, "PBEsol": 2}}, "with pure p spin": {"all_electron_a_in_HSE06_MHz": -145, "VASP's_error_percent": {"HSE06": 3, "r²SCAN": -15, "PBEsol": 8}}, "VASP's_error_in_b_in_HSE06_percent": -1}}}, "about_the_shells": "No symmetry was imposed on the runs. The approximate point group has those of the crystal's operations that keep the nearby atoms within 0.07 Å (0.2 Å in a flexible network, if its bonds match), and the main spins and their couplings within 15%, in HSE06 or on a mesh if one was run. Spins and tensors are averaged over it, since the supercell and its k-point often have less symmetry than the defect. Where they split like nuclei by more than that, the group found is too low. A shell is the nuclei of one element that lie about as far from the defect's middle and whose principal values match within about 5% of the largest, by symmetry or by chance. Its values are their mean, and its place, neighbours and axis are those of one of them. Only the defect's own atoms, those with the most spin and the most strongly coupled are given, and none that lies nearly as close to the defect's image in the next cell. The values are for one frozen structure, whose spin can be gathered on fewer atoms than ESR finds. A real centre that hops or tunnels between like distortions shows their average, and one on another of the host's sites may differ.", "approximate_point_group": "Cs", "shells": [{"nucleus": "⁵¹V", "count": 1, "role": "the defect's own and the one with the most spin in HSE06", "place_Å": "0.00 0.00 0.00", "neighbours": "7 O at 2.01 to 2.28 Å", "spin_on_each_atom": {"HSE06": 1.898, "DD-PBE0": 1.898, "r²SCAN": 1.89, "PBEsol": 1.863}, "spin_in_its_sphere_in_HSE06": {"s": 0.01, "p": 0.012, "d": 1.853}, "isotropic_a_MHz": {"HSE06": -152, "DD-PBE0": -154, "PBEsol": -136}, "core's_part_of_a_in_HSE06_MHz": -244, "axial_b_MHz": {"HSE06": 35.4, "DD-PBE0": 35.3, "r²SCAN": 34.4, "PBEsol": 37.6}, "principal_values_in_HSE06_MHz": [-192, -183, -81.4], "axis_of_b_in_HSE06": "0.00 0.98 -0.19", "quadrupole_coupling_eQVzz/h_MHz": {"HSE06": 10.0, "DD-PBE0": 10.1, "r²SCAN": 9.94, "PBEsol": 10.3}, "η_in_HSE06": 0.67}, {"nucleus": "¹⁷O", "count": 1, "place_Å": "0.00 -1.46 2.27", "from_the_nearest_atom_with_the_most_spin_Å": 2.7, "neighbours": "1 Si at 1.59 Å and 1 Hf at 2.00 Å", "spin_on_each_atom": {"HSE06": 0.021, "DD-PBE0": 0.02, "r²SCAN": 0.023, "PBEsol": 0.026}, "spin_in_its_sphere_in_HSE06": {"s": 0.002, "p": 0.013}, "isotropic_a_MHz": {"HSE06": -6.78, "DD-PBE0": -6.75, "r²SCAN": -8.22, "PBEsol": -8.23}, "core's_part_of_a_in_HSE06_MHz": 1.03, "axial_b_MHz": {"HSE06": -1.79, "DD-PBE0": -1.79, "r²SCAN": -1.93, "PBEsol": -1.93}, "principal_values_in_HSE06_MHz": [-10.4, -5.03, -4.95], "axis_of_b_in_HSE06": "0.00 -0.48 0.88", "quadrupole_coupling_eQVzz/h_MHz": {"HSE06": -3.55, "DD-PBE0": -3.55, "r²SCAN": -3.33, "PBEsol": -3.18}, "η_in_HSE06": 0.23}, {"nucleus": "¹⁷O", "count": 1, "place_Å": "0.00 2.00 -0.26", "from_the_nearest_atom_with_the_most_spin_Å": 2.01, "neighbours": "1 Si at 1.62 Å, 1 V at 2.01 Å and 1 Hf at 2.20 Å", "spin_on_each_atom": {"HSE06": 0.026, "DD-PBE0": 0.026, "r²SCAN": 0.031, "PBEsol": 0.034}, "spin_in_its_sphere_in_HSE06": {"s": -0.001, "p": 0.004}, "isotropic_a_MHz": {"HSE06": 5.64, "DD-PBE0": 5.51, "r²SCAN": 2.48, "PBEsol": 6.9}, "core's_part_of_a_in_HSE06_MHz": 0.6, "axial_b_MHz": {"HSE06": -0.85, "DD-PBE0": -0.83, "r²SCAN": -0.78, "PBEsol": -1.04}, "principal_values_in_HSE06_MHz": [7.01, 5.97, 3.94], "axis_of_b_in_HSE06": "1.00 0.00 0.00", "quadrupole_coupling_eQVzz/h_MHz": {"HSE06": 3.14, "DD-PBE0": 3.13, "r²SCAN": 2.91, "PBEsol": 2.93}, "η_in_HSE06": 0.86}, {"nucleus": "¹⁷O", "count": 2, "place_Å": "2.03 -0.11 0.53", "from_the_nearest_atom_with_the_most_spin_Å": 2.1, "neighbours": "1 Si at 1.62 Å, 1 V at 2.10 Å and 1 Hf at 2.22 Å", "spin_on_each_atom": {"HSE06": 0.01, "DD-PBE0": 0.01, "r²SCAN": 0.01, "PBEsol": 0.012}, "spin_in_its_sphere_in_HSE06": {"s": -0.001, "p": -0.003}, "isotropic_a_MHz": {"HSE06": 3.35, "DD-PBE0": 3.25, "r²SCAN": 2.56, "PBEsol": 4.77}, "core's_part_of_a_in_HSE06_MHz": -0.06, "axial_b_MHz": {"HSE06": -0.93, "DD-PBE0": -0.91, "r²SCAN": -1.01, "PBEsol": -1.11}, "principal_values_in_HSE06_MHz": [4.92, 3.63, 1.5], "axis_of_b_in_HSE06": "-0.15 0.98 -0.11", "quadrupole_coupling_eQVzz/h_MHz": {"HSE06": 3.41, "DD-PBE0": 3.4, "r²SCAN": 3.24, "PBEsol": 3.26}, "η_in_HSE06": 0.95}, {"nucleus": "¹⁷⁷Hf", "count": 1, "place_Å": "0.00 3.12 1.63", "from_the_nearest_atom_with_the_most_spin_Å": 3.52, "neighbours": "8 O at 2.10 to 2.29 Å", "spin_on_each_atom": {"HSE06": 0.002, "DD-PBE0": 0.002, "r²SCAN": 0.003, "PBEsol": 0.004}, "spin_in_its_sphere_in_HSE06": {"d": 0.002}, "isotropic_a_MHz": {"HSE06": 2.97, "DD-PBE0": 2.92, "r²SCAN": 3.1, "PBEsol": 3.87}, "axial_b_MHz": {"HSE06": 0.2, "DD-PBE0": 0.2, "r²SCAN": 0.2, "PBEsol": 0.25}, "principal_values_in_HSE06_MHz": [3.38, 2.83, 2.7], "axis_of_b_in_HSE06": "0.00 0.82 0.57"}, {"nucleus": "¹⁷O", "count": 1, "place_Å": "0.00 1.06 2.02", "from_the_nearest_atom_with_the_most_spin_Å": 2.28, "neighbours": "1 Si at 1.62 Å, 1 Hf at 2.10 Å and 1 V at 2.28 Å", "spin_on_each_atom": {"HSE06": -0.005, "DD-PBE0": -0.005, "r²SCAN": -0.008, "PBEsol": -0.007}, "spin_in_its_sphere_in_HSE06": {"s": -0.001, "p": -0.011}, "isotropic_a_MHz": {"HSE06": 1.48, "DD-PBE0": 1.5, "r²SCAN": 0.97, "PBEsol": 0.56}, "core's_part_of_a_in_HSE06_MHz": -0.9, "axial_b_MHz": {"HSE06": 0.59, "DD-PBE0": 0.55, "r²SCAN": 0.77, "PBEsol": 0.85}, "principal_values_in_HSE06_MHz": [2.65, 0.96, 0.81], "axis_of_b_in_HSE06": "0.00 0.60 0.80", "quadrupole_coupling_eQVzz/h_MHz": {"HSE06": 3.01, "DD-PBE0": 3.0, "r²SCAN": 2.83, "PBEsol": 2.84}, "η_in_HSE06": 0.92}, {"nucleus": "¹⁷O", "count": 1, "place_Å": "0.00 -2.15 -0.21", "from_the_nearest_atom_with_the_most_spin_Å": 2.16, "neighbours": "1 Si at 1.62 Å, 1 V at 2.16 Å and 1 Hf at 2.21 Å", "spin_on_each_atom": {"HSE06": 0.017, "DD-PBE0": 0.017, "r²SCAN": 0.02, "PBEsol": 0.022}, "spin_in_its_sphere_in_HSE06": {"p": 0.002}, "isotropic_a_MHz": {"HSE06": 1.24, "DD-PBE0": 1.21, "r²SCAN": -1.16, "PBEsol": 1.91}, "core's_part_of_a_in_HSE06_MHz": 0.28, "axial_b_MHz": {"HSE06": 0.53, "DD-PBE0": 0.53, "r²SCAN": 0.61, "PBEsol": 0.54}, "principal_values_in_HSE06_MHz": [2.3, 0.81, 0.61], "axis_of_b_in_HSE06": "0.00 0.31 0.95", "quadrupole_coupling_eQVzz/h_MHz": {"HSE06": 3.21, "DD-PBE0": 3.2, "r²SCAN": 2.99, "PBEsol": 3.0}, "η_in_HSE06": 0.85}, {"nucleus": "²⁹Si", "count": 1, "place_Å": "0.00 -0.09 -2.85", "from_the_nearest_atom_with_the_most_spin_Å": 2.85, "neighbours": "4 O at 1.62 to 1.63 Å", "spin_on_each_atom": {"HSE06": 0.0, "DD-PBE0": 0.0, "r²SCAN": 0.0, "PBEsol": 0.0}, "isotropic_a_MHz": {"HSE06": -0.92, "DD-PBE0": -0.89, "r²SCAN": -1.03, "PBEsol": -0.98}, "axial_b_MHz": {"HSE06": -0.67, "DD-PBE0": -0.67, "r²SCAN": -0.67, "PBEsol": -0.66}, "principal_values_in_HSE06_MHz": [-2.25, -0.34, -0.15], "axis_of_b_in_HSE06": "0.00 0.09 1.00"}], "agreement_between_methods": {"about": "Each is against HSE06. The overlap is 1 − Σ|s − s′|/Σ(|s| + |s′|) over all atoms, and is 1 where their spins are the same. The counts and the mean are over the shells above that have a principal value of 5 MHz or more in HSE06, and the mean is of the changes' sizes, in the principal value whose axis lies nearest to that of HSE06's largest. DD-PBE0 has nearly HSE06's share of exact exchange in this host, so their agreement is little test.", "DD-PBE0": {"overlap_of_the_atoms'_spins": 1.0, "shells_with_the_same_sign_of_a": "3 of 3", "same_strongest_shell": true, "mean_change_in_the_largest_principal_value_percent": 1}, "r²SCAN": {"overlap_of_the_atoms'_spins": 0.99, "shells_with_the_same_sign_of_a": "3 of 3", "same_strongest_shell": true, "mean_change_in_the_largest_principal_value_percent": 27}, "PBEsol": {"overlap_of_the_atoms'_spins": 0.98, "shells_with_the_same_sign_of_a": "3 of 3", "same_strongest_shell": true, "mean_change_in_the_largest_principal_value_percent": 16}}, "host_crystal": {"space_group": "I4_1/amd", "primitive_cell_Å": ["3.2906 3.2906 2.9854", "-3.2906 -3.2906 2.9854", "3.2906 -3.2906 -2.9854"], "supercell_matrix": [[3, 1, 1], [-1, 0, 2], [-2, -3, -2]], "nearest_image_Å": 13.7}, "run_times": ["a rough start in PBEsol or PBEsol+U, an HSE06 relaxation, and the couplings in HSE06 and then in the three other methods, in VASP (180 atoms): 19,883 s on 16 vCPUs (Intel Xeon)."]}